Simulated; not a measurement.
{"title": "SiH₂Cl₂(g) → SiH₂Cl* + Cl*, at the two atoms of one dimer (bare Si and bare Si) on otherwise H-covered 3C-SiC(001)-2×1", "sort": "dissociative adsorption", "process": "epitaxy on 3C-SiC from the vapour, or its doping, pretreatment or contamination", "equation": "SiH₂Cl₂(g) → SiH₂Cl* + Cl*", "surface": "H-covered 3C-SiC(001)-2×1: rows of dimers, eight to a cell, on the face that ends in Si. Each dangling bond bears H, except at the reacting site. The site is the two atoms of one dimer (Si and Si), which are bare. What it costs to uncover a site isn't counted. In the equation, * marks a group on the surface.", "molecules": ["dichlorosilane"], "series": [{"series": "dissociative adsorption, as the crystal changes (reaction: SiH₂Cl₂(g) → SiH₂Cl* + Cl*; face: (001)-2×1; cover of the other sites: H; site: the two atoms of one dimer)", "what_changes": "the crystal", "here": "3C-SiC, at the two atoms of one dimer (bare Si and bare Si)"}, {"series": "dissociative adsorption, as the reaction changes (crystal: 3C-SiC; face: (001)-2×1; cover of the other sites: H; at the two atoms of one dimer (bare Si and bare Si))", "what_changes": "the reaction", "here": "SiH₂Cl₂(g) → SiH₂Cl* + Cl*"}], "method": {"slab": "The slab has 7 atomic layers, and was built at the bulk's r²SCAN+rVV10 lattice constants. Its lowest two layers are held, as is the underside's ending of H on dimers. The top's reconstruction and cover were chosen, and weren't tested against others. For this record DFT relaxed all but the 48 held atoms of the slab's 142 (Si₆₄C₄₈H₃₀), in a periodic cell of 12.31 by 12.31 Å at 90° (1.52 nm²) that is 27.5 Å high.", "dft": "Plane-wave PAW DFT in our DFT code, with a cutoff of 510 eV (around which the plane waves fade out), a 2×2 mesh of k-points shifted from Γ by 0.5 and 0.5 of a step, Gaussian smearing of 0.02 eV and a dipole correction. Each gas is one molecule in a box, at the same cutoff. Structures were converged on r²SCAN+rVV10's own forces, to 0.03 eV/Å unless a doubt says otherwise, by our optimiser, in which a learned potential only chooses the next point. Each energy is then a single point with a search for lower electronic states, magnetic ones included. The values in HSE06-D3(BJ), rev-vdW-DF2 and RPBE are such single points on r²SCAN+rVV10's structures, and not those methods' own minima or saddles. RPBE has no dispersion term, so can put a state that dispersion binds, as it does a large adsorbed molecule, far too high.", "search": "Paths were searched with the potential PET-MAD (PET-MAD-S 1.6, learned from r²SCAN without spin), with D3(BJ) added. From 2 choices of reacting atoms it relaxed 104 poses with the bonds half made, tried to climb from 10 of them to saddles, and drove the bonds from 10 other starts, and found 7 paths, repeats included. 4 of the lowest paths were then tried in DFT. The record gives one that runs downhill from the gas if there is one, and otherwise the lowest, preferring those without side reactions. A lower path, or another reaction altogether, may exist. Any barrier between the gas and the path's start wasn't searched for in DFT.", "zero_point_terms": "They are harmonic, from the vibrations of 13 atoms at and around the reacting bonds, with all the others held. Each is for r²SCAN+rVV10's own states, and needn't suit a method whose value is between others.", "warnings": "The optimiser's points go through the program's interface for dynamics, which can warn of a trajectory's energy whenever the search jumps to an unrelated structure. A real change of electronic state at a given structure shows against its single point, and is then listed as a doubt."}, "known_errors": ["This sort of step missed our check against measurements. Against 3 measured activation energies of hydrides' and HCl's sticking on Si(001) and Ge(001), with zero-point terms added and the lowest of our mechanisms for each, r²SCAN+rVV10 was off by 0.33 eV on average (98% of their mean size), and too low in each. On the same structures the error was 0.26 eV (77%) in HSE06-D3(BJ), 0.21 eV (62%) in rev-vdW-DF2, 0.19 eV (57%) in RPBE. An apparent activation energy of sticking is only a rough measure of the saddle's energy from the gas.", "In 94 random steps of this kind, a second search with two to four times the tries found a path more than 0.1 eV lower, or one with no barrier, in 6, where barriers averaged 1.0 eV. Six slower ones hadn't ended, and neither search can find a mechanism that wasn't among its routes.", "On our structures, mostly of non-metals, VASP's single points repeated 133 of r²SCAN+rVV10's barriers to 0.008 eV on average (1% of their mean size), and 159 reaction energies to 0.012 eV (1%). A finer k-mesh moved such values by under 0.01 eV on average (under 1%), and by 0.17 eV at most.", "Energies are electronic ones, extrapolated to no smearing, with no zero-point, thermal or entropy terms and no spin–orbit coupling. They hold for this slab and coverage, and the slab's size wasn't varied for this case."], "reacting_bonds": {"site_and_mechanism": "SiH₂Cl goes to a surface Si atom and Cl to the other", "bonds_to_form": ["Si143–Si12", "Cl144–Si11"], "bonds_to_break": ["Si143–Cl144"]}, "outcome": "No barrier was found along this path. DFT followed it downhill to the reacted state. It starts 0.32 eV below the reactants apart, with the gas's nearest atom 3.0 Å from one of the surface's. The gas can also stay whole, as the adsorbed complex, and the barrier from that is unknown.", "values": [{"quantity": "barrier from the path's start to its end", "definition": "No saddle was found, in r²SCAN+rVV10. The other methods didn't test that.", "eV": {"r²SCAN+rVV10": 0.0}}, {"quantity": "adsorption energy", "definition": "The energy of the adsorbed complex less that of the reactants apart. It's negative where the gas binds, before it reacts. Only places near the reacting sites were searched.", "eV": {"r²SCAN+rVV10": -0.53, "HSE06-D3(BJ)": -0.77, "rev-vdW-DF2": -0.48, "RPBE": 0.26}, "agreement": "The slab's 3 methods with dispersion agree on the sign, and span 0.29 eV, or 55% of r²SCAN+rVV10's value. RPBE, without dispersion, has the opposite sign to r²SCAN+rVV10.", "zero_point_term_to_add_eV": {"r²SCAN+rVV10": 0.03}}, {"quantity": "reaction energy", "definition": "The energy of the path's end less that of the reactants apart. It's negative where the step releases energy. The product is the minimum in which this path ends, and may not be the lowest.", "eV": {"r²SCAN+rVV10": -2.97, "HSE06-D3(BJ)": -3.36, "rev-vdW-DF2": -2.69, "RPBE": -1.82}, "agreement": "The slab's 3 methods with dispersion agree on the sign, and span 0.67 eV, or 23% of r²SCAN+rVV10's value. RPBE, without dispersion, has the same sign as r²SCAN+rVV10.", "zero_point_term_to_add_eV": {"r²SCAN+rVV10": 0.06}}], "notes": ["HSE06-D3(BJ)'s values are less sure, since the program warned of the surface before the step (dispersion reference change)."], "states": {"about": "All of these are r²SCAN+rVV10's, unless a key names another method. An atom's number is its place in the cell, and a bonded neighbour is any atom within about 1.3 times the sum of the covalent radii, which at a saddle can be a mere contact. Energies count from the surface before the step, with any arriving gas far away. Stiff vibrations are the harmonic ones above 1300 cm⁻¹, of the atoms around the reacting bonds alone. Bader's charges are left out where their basins were doubtful, and on a slab with covalent bonds between like atoms, where their signs can mislead. Löwdin's are on another scale, and are too positive by the electrons that their orbitals miss, as their mean shows. A slab's gap and edges are those of the whole thin slab at its k-points, surface states and underside included, so they aren't the material's own. Those points omit Γ, so they can overstate even the slab's gap, and serve only to compare states. Where a molecule has no bound empty level, its LUMO is a state of its box. The dipole is the whole cell's, and is positive where its positive end is on top.", "in_order": [{"state": "the surface before the step", "is": "a minimum", "bonded_neighbours_Å": {"Si11": "C23 1.99, C27 1.99, Si12 2.37", "Si12": "C24 1.83, C28 1.83, Si11 2.37"}, "loewdin_charges_e": {"Si11": 0.19, "Si12": 0.81, "mean of all atoms": 0.04}, "gap_eV": {"r²SCAN+rVV10": 1.06, "HSE06-D3(BJ)": 1.6}, "band_edges_from_the_vacuum_eV": {"r²SCAN+rVV10": {"highest_filled": -4.86, "lowest_empty": -3.8}, "HSE06-D3(BJ)": {"highest_filled": -5.11, "lowest_empty": -3.51}}, "dipole_e_Å": 0.04}, {"state": "the arriving gas", "is": "a molecule of SiH₂Cl₂", "lengths_Å": {"Si143–Cl144": 2.04}, "stiff_vibrations_per_cm": [2268, 2280], "bonded_neighbours_Å": {"Si143": "H146 1.47, H147 1.47, Cl144 2.04, Cl145 2.04", "Cl144": "Si143 2.04"}, "loewdin_charges_e": {"Si143": 0.97, "Cl144": -0.24, "mean of all atoms": 0.07}, "homo_lumo_gap_eV": {"r²SCAN+rVV10": 7.38, "HSE06-D3(BJ)": 8.03}}, {"state": "the adsorbed complex", "is": "a minimum off the path, the lowest that was found with the gas whole, which may lie at another site", "energy_eV": -0.53, "lengths_Å": {"Si143–Cl144": 2.12, "Cl144–Si12": 2.52, "Cl144–H137": 2.53}, "stiff_vibrations_per_cm": [2262, 2316], "bonded_neighbours_Å": {"Si12": "C24 1.84, C28 1.84, Si11 2.36, Cl144 2.52", "H137": "Si9 1.48", "Si143": "H147 1.47, H146 1.47, Cl145 2.02, Cl144 2.12", "Cl144": "Si143 2.12, Si12 2.52"}, "loewdin_charges_e": {"Si12": 0.77, "H137": -0.1, "Si143": 0.92, "Cl144": -0.1, "mean of all atoms": 0.04}, "gap_eV": {"r²SCAN+rVV10": 1.58, "HSE06-D3(BJ)": 2.07}, "dipole_e_Å": 0.47, "other_bonds_since_the_reactants": "Si12–Cl144 formed"}, {"state": "the path's start", "is": "no minimum, but the point from which DFT's free relaxation began, as the potential's search placed it", "energy_eV": -0.32, "lengths_Å": {"Si143–Si12": 3.89, "Cl144–Si11": 4.01, "Si143–Cl144": 2.06}}, {"state": "the path's end", "is": "a minimum", "energy_eV": -2.97, "lengths_Å": {"Si143–Si12": 2.4, "Cl144–Si11": 2.06, "Si143–Cl144": 4.18}, "stiff_vibrations_per_cm": [2230, 2246], "bonded_neighbours_Å": {"Si11": "C27 1.87, C23 1.87, Cl144 2.06, Si12 2.38", "Si12": "C24 1.90, C28 1.90, Si11 2.38, Si143 2.40", "Si143": "H146 1.48, H147 1.48, Cl145 2.07, Si12 2.40", "Cl144": "Si11 2.06"}, "loewdin_charges_e": {"Si11": 0.84, "Si12": 0.47, "Si143": 0.59, "Cl144": -0.22, "mean of all atoms": 0.04}, "gap_eV": {"r²SCAN+rVV10": 2.49, "HSE06-D3(BJ)": 3.04}, "dipole_e_Å": -0.16}]}, "structures": {"about": "Positions in Å of the reacting groups and the atoms that hold them, with the vacuum along +z. The slab is periodic in its plane, so two bonded atoms may be printed a cell apart. The minima and saddles are r²SCAN+rVV10's.", "the path's start": "Si11 6.75 6.16 13.54; Si12 9.07 6.16 14.01; C23 6.16 4.60 12.77; C24 9.21 4.61 12.77; C27 6.16 7.71 12.77; C28 9.22 7.71 12.77; Si143 8.95 6.02 17.90; Cl144 7.10 5.24 17.42; Cl145 9.10 6.07 19.94; H146 9.99 5.13 17.38; H147 9.03 7.40 17.40", "the path's end": "Si11 6.55 6.16 13.78; Si12 8.92 6.15 13.84; C23 6.17 4.61 12.78; C24 9.22 4.61 12.77; C27 6.18 7.70 12.78; C28 9.23 7.70 12.78; Si143 9.87 6.14 16.04; Cl144 5.70 6.16 15.66; Cl145 8.43 6.08 17.53; H146 10.69 4.93 16.28; H147 10.65 7.36 16.31"}, "run_times": ["relaxations with the learned potential PET-MAD and D3(BJ) (142 atoms): 204 s on 8 vCPUs (AMD EPYC).", "search for the step's paths with the learned potential PET-MAD and D3(BJ) (147 atoms): 1,588 s on 16 vCPUs (AMD EPYC).", "r²SCAN+rVV10 relaxation in our DFT code, with the learned potential PET-MAD choosing the steps, 4 runs (142 to 147 atoms): 96 to 145 s each on 16 vCPUs (AMD EPYC).", "r²SCAN+rVV10 single point in our DFT code, with a search for lower electronic states, 6 runs (142 to 147 atoms): 117 to 527 s each on 16 vCPUs (AMD EPYC, AMD EPYC 9755, Intel Xeon, Intel Xeon 6975P-C).", "r²SCAN+rVV10 relaxation of a molecule in our DFT code, with the learned potential PET-MAD choosing the steps (5 atoms): 17 s on 8 vCPUs (AMD EPYC).", "r²SCAN+rVV10 single point of a molecule in our DFT code, with a search for lower electronic states (5 atoms): 21 s on 8 vCPUs (AMD EPYC).", "r²SCAN+rVV10 search for saddles and their ends in our DFT code, with the learned potential PET-MAD choosing the steps (147 atoms): 4,202 s on 16 vCPUs (AMD EPYC).", "rev-vdW-DF2 single point of a molecule in our DFT code, with a search for lower electronic states (5 atoms): 11 s on 8 vCPUs (AMD EPYC).", "RPBE single point of a molecule in our DFT code, with a search for lower electronic states (5 atoms): 7 s on 8 vCPUs (AMD EPYC).", "HSE06-D3(BJ) single point of a molecule in our DFT code, with a search for lower electronic states (5 atoms): 16 s on 8 vCPUs (AMD EPYC).", "rev-vdW-DF2 single point in our DFT code, with a search for lower electronic states (142 atoms): 197 s on 16 vCPUs (Intel Xeon).", "RPBE single point in our DFT code, with a search for lower electronic states (142 atoms): 203 s on 16 vCPUs (Intel Xeon).", "HSE06-D3(BJ) single point in our DFT code, with a search for lower electronic states (142 atoms): 31 s on one H100.", "rev-vdW-DF2 single points on 2 structures in our DFT code, with a search for lower electronic states (147 atoms): 148 s on 16 vCPUs (AMD EPYC).", "RPBE single points on 2 structures in our DFT code, with a search for lower electronic states (147 atoms): 247 s on 16 vCPUs (AMD EPYC 9755).", "HSE06-D3(BJ) single points on 2 structures in our DFT code, with a search for lower electronic states (147 atoms): 40 s on one H100.", "r²SCAN+rVV10 force constants by finite differences in our DFT code, 3 runs (142 to 147 atoms): 1,260 to 1,690 s each on 16 vCPUs (AMD EPYC, Intel Xeon).", "r²SCAN+rVV10 force constants by finite differences in our DFT code (5 atoms): 58 s on 8 vCPUs (AMD EPYC)."]}